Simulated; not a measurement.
{"formula": "AgCu2PS4", "space_group": "I-42m", "property": "shifts of the vibrations at Γ with pressure", "method": {"name": "harmonic modes at Γ, from force constants by perturbation theory in r²SCAN, in cells with 2% less and more volume, with the shape and atoms relaxed", "program": "The DFT code, with our own scripts for the modes and their slopes", "known_error": "In our tests on 14 insulators without moments, half of 62 measured slopes, all under 10 cm⁻¹ per GPa, were met within 0.4, and nine in ten within 1.1."}, "notes": ["A Grüneisen parameter is −d ln ν/d ln V, and a slope is that times the frequency over the bulk modulus, both at zero pressure and 0 K.", "Under 50 cm⁻¹ neither a Grüneisen parameter nor a slope counts as a value, since a small error in the forces can change them much.", "In our tests, two codes' Grüneisen parameters differed by up to 0.15 for lines above 170 cm⁻¹, and mostly by up to 0.4 for those from 90 to 150, and none under 90 was compared. For a line near 90 cm⁻¹ that pressure softens fast, they were −5.9 and −4.4.", "Polar modes are taken at their transverse frequencies.", "The remaining notes are on the crystal's structure and ground state.", "r²SCAN puts Cu's and Ag's filled d levels too high, so such a compound's gap is typically 0.6 to 1.1 eV too narrow, and can close."], "structure": {"cell": {"a": 5.503, "c": 9.73}, "sites": [["Ag", "2a", 0, 0, 0], ["Cu", "4d", 0, 0.5, 0.25], ["P", "2b", 0, 0, 0.5], ["S", "8i", 0.2139, 0.2139, 0.3722]], "relaxed_in": "r²SCAN", "starting_structure": "a calculated one from the Alexandria database"}, "values": {"highest_mode_slope_cm-1_per_GPa": 7.4, "highest_mode_gruneisen_parameter": 1.22, "least_gruneisen_parameter_of_modes_from_50_cm-1": 0.62, "modes": [{"frequency_cm-1": 35, "symmetry": "E", "allowed_in": "Raman and infrared", "gruneisen_parameter": null, "slope_cm-1_per_GPa": null, "kinetic_energy_and_motion": "Ag 48%, Cu 34%, S 17%"}, {"frequency_cm-1": 69, "symmetry": "B2", "allowed_in": "Raman and infrared", "gruneisen_parameter": 1.9, "slope_cm-1_per_GPa": 1.6, "kinetic_energy_and_motion": "Ag 69%, Cu 18%"}, {"frequency_cm-1": 80, "symmetry": "B1", "allowed_in": "Raman", "gruneisen_parameter": 1.1, "slope_cm-1_per_GPa": 1.2, "kinetic_energy_and_motion": "Cu 93%"}, {"frequency_cm-1": 113, "symmetry": "E", "allowed_in": "Raman and infrared", "gruneisen_parameter": 2.2, "slope_cm-1_per_GPa": 3.2, "kinetic_energy_and_motion": "Cu 89%"}, {"frequency_cm-1": 162, "symmetry": "B2", "allowed_in": "Raman and infrared", "gruneisen_parameter": 2.6, "slope_cm-1_per_GPa": 5.4, "kinetic_energy_and_motion": "Cu 50%, S 40%"}, {"frequency_cm-1": 164, "symmetry": "E", "allowed_in": "Raman and infrared", "gruneisen_parameter": 2.5, "slope_cm-1_per_GPa": 5.2, "kinetic_energy_and_motion": "S 43%, Cu 23%, P 17%"}, {"frequency_cm-1": 241, "symmetry": "E", "allowed_in": "Raman and infrared", "gruneisen_parameter": 2.1, "slope_cm-1_per_GPa": 6.5, "kinetic_energy_and_motion": "S 81%"}, {"frequency_cm-1": 272, "symmetry": "A1", "allowed_in": "Raman", "gruneisen_parameter": 1.11, "slope_cm-1_per_GPa": 3.8, "kinetic_energy_and_motion": "S 100%"}, {"frequency_cm-1": 275, "symmetry": "A2", "allowed_in": "neither Raman nor infrared", "gruneisen_parameter": 1.88, "slope_cm-1_per_GPa": 6.6, "kinetic_energy_and_motion": "S 100%"}, {"frequency_cm-1": 283, "symmetry": "B2", "allowed_in": "Raman and infrared", "gruneisen_parameter": 0.62, "slope_cm-1_per_GPa": 2.2, "kinetic_energy_and_motion": "S 83%"}, {"frequency_cm-1": 290, "symmetry": "E", "allowed_in": "Raman and infrared", "gruneisen_parameter": 1.44, "slope_cm-1_per_GPa": 5.3, "kinetic_energy_and_motion": "S 80%"}, {"frequency_cm-1": 306, "symmetry": "B1", "allowed_in": "Raman", "gruneisen_parameter": 1.7, "slope_cm-1_per_GPa": 6.6, "kinetic_energy_and_motion": "S 93%"}, {"frequency_cm-1": 381, "symmetry": "A1", "allowed_in": "Raman", "gruneisen_parameter": 1.26, "slope_cm-1_per_GPa": 6.1, "kinetic_energy_and_motion": "S 100%"}, {"frequency_cm-1": 473, "symmetry": "E", "allowed_in": "Raman and infrared", "gruneisen_parameter": 1.27, "slope_cm-1_per_GPa": 7.6, "kinetic_energy_and_motion": "P 60%, S 40%; stretches P–S"}, {"frequency_cm-1": 476, "symmetry": "B2", "allowed_in": "Raman and infrared", "gruneisen_parameter": 1.22, "slope_cm-1_per_GPa": 7.4, "kinetic_energy_and_motion": "P 62%, S 37%; stretches P–S"}], "bulk_modulus_GPa": 79, "percent_change_of_axes_for_1_percent_of_volume": {"a": 0.27, "c": 0.45}}, "ground_state": {"method": "r²SCAN", "program": "dft", "energy_above_hull_meV_per_atom": 0, "magnetic_order": "none"}, "notes_on_the_results": {"notes": ["A separate calculation of its harmonic spectrum, by frozen waves, found no imaginary mode at its own wavevectors."]}, "run_times": {"this_property": ["r²SCAN relaxation in a fixed cell, 7 runs (8 atoms, 245 k-points): from 15 s (1 step) to 29 s (3 steps) on 4 vCPUs (AMD EPYC), summing to 2.5 min.", "r²SCAN DFPT Γ-point phonons with their ground state, 3 runs (8 atoms, 5×5×5 k-mesh): 16 to 21 s each on 16 vCPUs (AMD EPYC), summing to 53 s.", "Together these used 24 vCPU-minutes."]}}